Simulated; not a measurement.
{"series": "Ba on As's site in different crystals", "what_changes": "the host, in order of its band gap", "about": "These values are gathered from the members' own records, and the series may have further members that aren't given here. A pair of members is compared in the methods that have both. The methods disagree on it if two put it in opposite orders, each by more than any stated margin, and it's otherwise too close to tell if one is within that margin. Signs are counted likewise. A percentage is null where the mean size is within the margin. Agreement between methods doesn't show that they're right.", "quantities": [{"quantity": "the donor level, at which it stops being positive, in eV below the conduction-band bottom", "methods_and_checks": ["Each member is one guest atom in a supercell at one k-point, corrected for the cell's size, and usually by a larger cell in r²SCAN, which in narrow gaps has four. With VASP its structures were searched for in PBEsol and relaxed in r²SCAN, with rVV10 where that is named. The hybrids HSE06 and DD-RSH-CAM, in our DFT code, start mainly from those and from each other's, and r²SCAN's levels are set against HSE06's band edges, so the three aren't independent. Spin–orbit coupling is left out. Where an element has several sites, members may be on different ones. A value that isn't settled is left out, and the members' own records have further doubts. On 104 measured levels r²SCAN was 14% of the gap off on average, which passed our mark. It missed on 3d metals on a site and in Ge. On 105 measured levels HSE06 was 13% of the gap off on average, which passed our mark. It missed on 3d metals on a site, on interstitials and in Ge. On 98 measured levels DD-RSH-CAM was 16% of the gap off on average, which passed our mark. It missed on 3d metals on a site, on interstitials, in Ge, on single acceptors, on interstitial hydrogen and on 3d metals. The tests of the method as it's run here weren't blind: the calculation, and our rules for which values count, were refined after results on those cases had been seen, though nothing was fitted to them. In earlier blind tests against measurement, all three passed our mark on hydrogen and missed it on single donors, and r²SCAN passed it on 3d metals and missed it on single acceptors. A level in the gap is never negative, so the tally of signs says nothing here."], "members": [{"member": "As2Te3 (C2/m)", "note": "It is (+1/−1) in each method.", "r²SCAN+rVV10": 0.69, "HSE06": 0.67, "DD-RSH-CAM": 0.6}, {"member": "As2Se3 (C2/m)", "note": "It is (+1/−1) in r²SCAN+rVV10 and DD-RSH-CAM. It isn't settled in HSE06.", "r²SCAN+rVV10": 0.85, "DD-RSH-CAM": 0.66}, {"member": "As2Se3 (P2_1/c)", "note": "It is (+1/−1) in each method.", "r²SCAN+rVV10": 1.15, "HSE06": 1.08, "DD-RSH-CAM": 1.13}], "agreement": {"margin": 0.05, "all methods": {"on_each_member's_sign": {"agree": 3, "disagree": 0}, "on_each_pair's_order": {"agree": 3, "disagree": 0}}, "DD-RSH-CAM against r²SCAN+rVV10": {"on_each_member's_sign": {"agree": 3, "disagree": 0}, "on_each_pair's_order": {"agree": 3, "disagree": 0}, "mean_difference": -0.1, "mean_absolute_difference_as_percent_of_the_mean_size": 11.2, "mean_absolute_difference_in_changes_between_members_as_percent_of_their_mean_size": 37.0}, "HSE06 against r²SCAN+rVV10": {"on_each_member's_sign": {"agree": 2, "disagree": 0}, "on_each_pair's_order": {"agree": 1, "disagree": 0}, "mean_difference": -0.045, "mean_absolute_difference_as_percent_of_the_mean_size": 4.9, "mean_absolute_difference_in_changes_between_members_as_percent_of_their_mean_size": 10.9}}}, {"quantity": "the acceptor level, at which it turns negative, in eV above the valence-band top", "methods_and_checks": ["Each member is one guest atom in a supercell at one k-point, corrected for the cell's size, and usually by a larger cell in r²SCAN, which in narrow gaps has four. With VASP its structures were searched for in PBEsol and relaxed in r²SCAN, with rVV10 where that is named. The hybrids HSE06 and DD-RSH-CAM, in our DFT code, start mainly from those and from each other's, and r²SCAN's levels are set against HSE06's band edges, so the three aren't independent. Spin–orbit coupling is left out. Where an element has several sites, members may be on different ones. A value that isn't settled is left out, and the members' own records have further doubts. On 104 measured levels r²SCAN was 14% of the gap off on average, which passed our mark. It missed on 3d metals on a site and in Ge. On 105 measured levels HSE06 was 13% of the gap off on average, which passed our mark. It missed on 3d metals on a site, on interstitials and in Ge. On 98 measured levels DD-RSH-CAM was 16% of the gap off on average, which passed our mark. It missed on 3d metals on a site, on interstitials, in Ge, on single acceptors, on interstitial hydrogen and on 3d metals. The tests of the method as it's run here weren't blind: the calculation, and our rules for which values count, were refined after results on those cases had been seen, though nothing was fitted to them. In earlier blind tests against measurement, all three passed our mark on hydrogen and missed it on single donors, and r²SCAN passed it on 3d metals and missed it on single acceptors. A level in the gap is never negative, so the tally of signs says nothing here."], "members": [{"member": "As2Te3 (C2/m)", "note": "It is (+1/−1) in each method.", "r²SCAN+rVV10": 0.07, "HSE06": 0.06, "DD-RSH-CAM": 0.01}, {"member": "As2Se3 (C2/m)", "note": "It is (+1/−1) in r²SCAN+rVV10 and DD-RSH-CAM. It isn't settled in HSE06.", "r²SCAN+rVV10": 0.21, "DD-RSH-CAM": 0.28}, {"member": "As2Se3 (P2_1/c)", "note": "It is (+1/−1) in each method.", "r²SCAN+rVV10": 0.84, "HSE06": 0.96, "DD-RSH-CAM": 1.02}], "agreement": {"margin": 0.05, "all methods": {"on_each_member's_sign": {"agree": 2, "disagree": 0, "too_close_to_tell": 1}, "on_each_pair's_order": {"agree": 3, "disagree": 0}}, "DD-RSH-CAM against r²SCAN+rVV10": {"on_each_member's_sign": {"agree": 2, "disagree": 0, "too_close_to_tell": 1}, "on_each_pair's_order": {"agree": 3, "disagree": 0}, "mean_difference": 0.0633, "mean_absolute_difference_as_percent_of_the_mean_size": 27.7, "mean_absolute_difference_in_changes_between_members_as_percent_of_their_mean_size": 31.2}, "HSE06 against r²SCAN+rVV10": {"on_each_member's_sign": {"agree": 2, "disagree": 0}, "on_each_pair's_order": {"agree": 1, "disagree": 0}, "mean_difference": 0.055, "mean_absolute_difference_as_percent_of_the_mean_size": 14.3, "mean_absolute_difference_in_changes_between_members_as_percent_of_their_mean_size": 16.9}}}, {"quantity": "formation energy from the elements at 0 K, with the Fermi level in mid-gap, in eV", "methods_and_checks": ["The guest comes from its element at 0 K, and any atom that it replaces returns to its own, so no compound limits their chemical potentials. The Fermi level is in the middle of HSE06's gap, and each method has its own lowest charge there. The elements have r²SCAN's structures and magnetic orders in each method, but for weak moments and moves worth under 0.05 eV, and any change that r²SCAN found in a larger supercell is added in each. Unless it's noted otherwise, the r²SCAN and rev-vdW-DF2 values are VASP's, shifted by our DFT code's difference from it on single points in r²SCAN. The HSE06 value comes from the same code and supercells as its levels, with no dispersion forces. The rev-vdW-DF2 value comes from single points in VASP on r²SCAN's structures and spins, at each charge within 0.5 eV of the lowest in r²SCAN. HSE06's and rev-vdW-DF2's formation energies haven't been checked against measurements."], "members": [{"member": "As2Te3 (C2/m)", "r²SCAN+rVV10": -3.13, "HSE06": -2.99, "rev-vdW-DF2": -2.67}, {"member": "As2Se3 (C2/m)", "r²SCAN+rVV10": -3.15, "rev-vdW-DF2": -2.68}, {"member": "As2Se3 (P2_1/c)", "r²SCAN+rVV10": -3.34, "HSE06": -2.95, "rev-vdW-DF2": -2.98}], "agreement": {"margin": 0.1, "all methods": {"on_each_member's_sign": {"agree": 3, "disagree": 0}, "on_each_pair's_order": {"agree": 1, "disagree": 0, "too_close_to_tell": 2}}, "rev-vdW-DF2 against r²SCAN+rVV10": {"on_each_member's_sign": {"agree": 3, "disagree": 0}, "on_each_pair's_order": {"agree": 2, "disagree": 0, "too_close_to_tell": 1}, "mean_difference": 0.43, "mean_absolute_difference_as_percent_of_the_mean_size": 13.4, "mean_absolute_difference_in_changes_between_members_as_percent_of_their_mean_size": 52.4}, "HSE06 against r²SCAN+rVV10": {"on_each_member's_sign": {"agree": 2, "disagree": 0}, "on_each_pair's_order": {"agree": 0, "disagree": 0, "too_close_to_tell": 1}, "mean_difference": 0.265, "mean_absolute_difference_as_percent_of_the_mean_size": 8.2, "mean_absolute_difference_in_changes_between_members_as_percent_of_their_mean_size": 119.0}}}]}